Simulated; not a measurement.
{"formula": "SrCuBe2F8", "space_group": "C2/m", "property": "magnetic ground state among collinear orders", "method": {"name": "r²SCAN", "program": "dft", "known_error": "On insulators without a U in our tests, it told rightly whether a magnet has a net moment or is an antiferromagnet in 124 of 135, missed measured ordered moments by 0.4 μB on average, and gave an order to 9 of 22 that really have none. Its competing phases and elements may have used any of our builds. Put on one zero, their energies agreed within 0.13 meV per atom in nine of ten, but about one magnetic run in fifty ended in another state."}, "notes": ["The moments are spins alone, and a site's is that within a sphere whose radius is about 0.4 of its atom's shortest bond.", "A label such as F1 counts that element's sites, in the structure's order."], "caution": "Some of these results are doubtful; see the notes after them.", "structure": {"cell": {"a": 7.714, "b": 5.305, "c": 7.35, "beta": 95.98}, "sites": [["Sr", "2a", 0, 0, 0], ["Cu", "2c", 0, 0, 0.5], ["Be", "4i", 0.3753, 0, 0.7243], ["F", "4i", 0.2403, 0, 0.5541], ["F", "4i", 0.3026, 0, 0.913], ["F", "8j", 0.0129, 0.2574, 0.2824]], "relaxed_in": "r²SCAN", "starting_structure": "a calculated one from the Alexandria database"}, "values": {"magnetic_order": "ferromagnetic", "kind_of_order_is_decided_in_this_method": false, "net_moment_μB_per_formula_unit": 1.0, "magnetisation_T": 0.078, "site_moments_μB": {"Cu": 0.79, "F1": 0.05}, "list_of_orders": [{"order": "spins opposed in half of the Cu–Cu pairs at 4.68 Å and all at 7.35 Å", "energy_meV_per_magnetic_atom": -0.1}, {"order": "spins opposed in half of the Cu–Cu pairs at 4.68 Å and none at 7.35 Å", "energy_meV_per_magnetic_atom": -0.1}, {"order": "spins opposed in none of the Cu–Cu pairs at 4.68 Å and all at 7.35 Å", "energy_meV_per_magnetic_atom": 0.0}, {"order": "parallel spins", "energy_meV_per_magnetic_atom": 0}, {"order": "spins opposed in all of the Cu–Cu pairs at 4.68 Å and all at 7.35 Å", "energy_meV_per_magnetic_atom": 0.2}]}, "ground_state": {"method": "r²SCAN", "program": "dft", "energy_above_hull_meV_per_atom": 44}, "notes_on_the_results": {"notes": ["By their coarse meshes of k-points, the list's energies can be several meV off.", "The lowest orders that were compared lie within 1 meV per magnetic atom of each other, so in this method the crystal would order only below about 10 K, if at all, unless other pairs of spins couple more strongly.", "The magnetic order is undecided, since the lowest states are too close to rank with confidence. One of them has opposed spins and no net moment, and the values are for another.", "No state is clearly lower than this one, of those found from seven collinear starts. The list's distances and energies, per Cu, are from rougher runs with fewer k-points, on the structure relaxed from parallel spins. With the full k-points, and relaxed only where that promised a gain, the best other state lies 0.1 meV per Cu lower. That is so slight that parallel spins are shown by convention. The gap depends on the order: in r²SCAN and on the same k-points, another state, with opposed spins and no net moment, has a gap that is 0.10 eV wider. The list leaves out further states, from +0.2 up.", "Without a U, the gap in r²SCAN of a compound with moments on an open d shell can be several times too narrow."]}}